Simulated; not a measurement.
{"formula": "GaSeS", "space_group": "P1", "property": "Pockels effect", "method": {"name": "r²SCAN perturbation theory for χ⁽²⁾, the Raman tensors and the Born charges, and r²SCAN+rVV10 finite displacements for the vibrations at Γ, in a clamped cell at 0 K and at low optical frequency", "program": "The DFT code, with our own scripts for combining those by Veithen, Gonze and Ghosez's formula", "known_error": "In our tests on three crystals whose gaps in r²SCAN are under 1.5 eV, CdSe's r was 0.9 times the measured one, GaAs's 1.4 times, and CuCl's had the wrong sign."}, "notes": ["r is in Voigt's notation, with x along a and y in the plane of a and b. Symmetry gives the entries that aren't listed, and all change sign in the inverted crystal.", "Each largest value is over all polarisations of the light and directions of the field. The field's sense, which isn't given, is the one that makes r positive, and its parts' signs follow that.", "A field E changes the refractive index n by −n³rE/2.", "The electrons' and the ions' parts are given for the six largest entries only.", "The remaining notes are on the crystal's structure and ground state.", "The gap in r²SCAN+rVV10 is typically 20 to 30% too narrow, by our tests."], "structure": {"cell": {"a": 3.754, "b": 5.849, "c": 6.846, "alpha": 70.49, "beta": 85.71, "gamma": 80.56}, "sites": [["Ga", "1a", 0, 0, 0], ["Ga", "1a", 0.3156, 0.5752, 0.7415], ["Se", "1a", 0.8247, 0.6757, 0.4974], ["Se", "1a", 0.9075, 0.091, 0.3173], ["S", "1a", 0.1682, 0.5984, 0.0521], ["S", "1a", 0.4832, 0.1596, 0.789]], "relaxed_in": "r²SCAN+rVV10", "starting_structure": "a calculated one from the Alexandria database"}, "values": {"largest_r_pm_per_V": 11.0, "largest_n3r_pm_per_V": 277, "largest_n3r_over_the_permittivity_along_the_field_pm_per_V": 23.2, "of_the_largest_r": {"light_polarised": "at θ = 65° from z and φ = −128° from x", "field": "at θ = 51° from z and φ = −113° from x", "electrons_part_pm_per_V": 6.84, "ions_part_pm_per_V": 4.13, "clamped_permittivity_along_the_field": 12.3, "vibrations_that_give_most": [{"frequency_cm-1": 255, "part_pm_per_V": 1.58, "kinetic_energy": "41% on Se, 36% on S and 22% on Ga"}, {"frequency_cm-1": 319, "part_pm_per_V": 0.92, "kinetic_energy": "72% on S and 25% on Ga"}, {"frequency_cm-1": 102, "part_pm_per_V": 0.79, "kinetic_energy": "62% on S, 22% on Se and 16% on Ga"}]}, "of_the_largest_n3r": {"light_polarised": "at θ = 56° from z and φ = −127° from x", "field": "at θ = 52° from z and φ = −112° from x", "refractive_index": 2.959, "r_pm_per_V": 10.7, "electrons_part_pm_per_V": 6.6, "ions_part_pm_per_V": 4.07, "vibrations_that_give_most": [{"frequency_cm-1": 255, "part_pm_per_V": 1.52, "kinetic_energy": "41% on Se, 36% on S and 22% on Ga"}, {"frequency_cm-1": 319, "part_pm_per_V": 0.85, "kinetic_energy": "72% on S and 25% on Ga"}]}, "of_the_largest_n3r_over_the_permittivity": {"light_polarised": "at θ = 56° from z and φ = −125° from x", "field": "at θ = 63° from z and φ = −95° from x", "refractive_index": 2.963, "r_pm_per_V": 10.1, "electrons_part_pm_per_V": 5.72, "ions_part_pm_per_V": 4.43, "clamped_permittivity_along_the_field": 11.4, "vibrations_that_give_most": [{"frequency_cm-1": 255, "part_pm_per_V": 1.23, "kinetic_energy": "41% on Se, 36% on S and 22% on Ga"}, {"frequency_cm-1": 76, "part_pm_per_V": 1.0, "kinetic_energy": "63% on Se and 30% on Ga"}]}, "r_pm_per_V": {"r22": -4.58, "r13": 3.76, "r43": -3.73, "r11": -3.52, "r23": 3.43, "r62": -3.06, "r32": -2.82, "r42": 2.0, "r63": 1.95, "r12": -1.9, "r51": 1.73, "r21": -1.69, "r52": 1.61, "r33": -0.95, "r53": -0.77, "r61": -0.55, "r31": -0.2, "r41": 0.12}, "electrons_parts_pm_per_V": {"r22": -1.49, "r13": 2.5, "r43": -2.4, "r11": -5.13, "r23": 1.16, "r62": -2.15}, "ions_parts_pm_per_V": {"r22": -3.09, "r13": 1.26, "r43": -1.33, "r11": 1.61, "r23": 2.27, "r62": -0.91}, "refractive_indices_for_light_polarised": {"at θ = 46° from z and φ = 40° from x": 2.373, "at θ = 83° from z and φ = 137° from x": 2.489, "at θ = 45° from z and φ = −127° from x": 2.993}}, "ground_state": {"method": "r²SCAN+rVV10", "program": "dft", "energy_above_hull_meV_per_atom": 92, "magnetic_order": "none"}, "notes_on_the_results": {"notes": ["The electrons' response keeps r²SCAN's own gap, which is about 1.3 eV on its k-mesh, though a mesh can miss the band edges. The cell is clamped, as above its acoustic resonances, so the part that a piezoelectric strain adds is left out."]}, "run_times": {"this_property": ["r²SCAN DFPT Raman tensors and χ⁽²⁾ with their ground state (6 atoms, 96 k-points, 462-point k-mesh for the density and further k-points of its own for the field's response): 9.4 min on 16 vCPUs (Intel Xeon).", "r²SCAN+rVV10 finite-difference Γ-point phonons with their ground state (6 atoms, 160 k-points): 1.8 min on 16 vCPUs (Intel Xeon).", "r²SCAN DFPT permittivity and Born charges with their ground state (6 atoms, 160 k-points, further k-points of its own for the field's response): 51 s on 16 vCPUs (Intel Xeon).", "Together these used 3.2 vCPU-hours."]}}